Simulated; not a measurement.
{"formula": "CaZrPt2As2", "space_group": "P6_3/mmc", "property": "optical response and colour of a metal", "method": {"name": "r²SCAN", "program": "dft", "known_error": "In our tests on 21 metals, its reflectance near 633 nm missed the measured one by 4 percentage points in the median, but by 19 to 28 in copper, TiN and AuAl₂, and in an earlier test by 38 in VN."}, "notes": ["The spectrum is that of independent particles, without local fields or spin–orbit coupling. The free electrons' damping isn't calculated, but taken as 0.1 eV. The transitions between bands are smeared by 0.1 eV, and their lifetimes, which would smooth peaks and dips, are left out.", "A reflectance is a flat surface's at normal incidence, and the colour is that of its mirror reflection in daylight. They and ε are means over polarisations. The film is free-standing and has that mean ε, and the sunlight is AM1.5G. The sphere is far smaller than the wavelength, and a value for a range is a mean over photon energy.", "The lowest plasmon is taken as the first energy at which ε₁ rises through zero with an ε₂ under 2, or under 5 if that zero is sharp. The strongest peak of energy loss can lie far higher. Over 8 eV ε₁ often grazes zero, so the plasmon can be many eV wide, and another zero could have counted. Its energy hasn't been tested against measurement."], "values": {"unscreened_plasma_energy_of_free_electrons_eV": 3.17, "least_unscreened_plasma_energy_over_polarisations_eV": 3.09, "polarisation_of_plasmon_and_onset": "none, as they are those of the mean ε", "lowest_plasmon_eV": 14.57, "interband_onset_eV": null, "reflectance_percent": {"450 nm": 40, "550 nm": 33, "633 nm": 36, "650 nm": 35}, "permittivity_at_633_nm": {"ε1": 7.8, "ε2": 9.9}, "interband_ε2": {"0.5 eV": 25, "0.75 eV": 30, "1 eV": 20, "1.25 eV": 12, "1.5 eV": 8.7, "2 eV": 9.8, "3 eV": 13, "5 eV": 9.8}, "colour_CIELAB": {"L*": 65, "a*": 2, "b*": -8, "C*": 8}, "sunlight_absorbed_by_an_opaque_piece_percent": 57, "daylight_through_a_10_nm_film_percent": 41, "width_of_hyperbolic_range_eV": 0.0, "absorption_of_a_small_sphere_in_water_um2_per_um3": {"400 to 700 nm": 11, "700 to 1350 nm": 9.7}, "mean_interband_ε2_from_800_to_2500_nm": 19}, "structure": {"cell": {"a": 4.208, "c": 15.458}, "sites": [["Ca", "2a", 0, 0, 0], ["Zr", "2b", 0, 0, 0.25], ["Pt", "4f", "1/3", "2/3", 0.1544], ["As", "4f", "1/3", "2/3", 0.6196]], "relaxed_in": "r²SCAN", "starting_structure": "a calculated one, made by putting other elements into a structure from the Materials Project or the Crystallography Open Database and relaxing it with the learned potential PET-OMat"}, "ground_state": {"method": "r²SCAN", "program": "dft", "energy_above_hull_meV_per_atom": 35, "magnetic_order": "none"}, "notes_on_the_results": {"notes": ["The free electrons' plasma energy is 3.17 eV (3.1 across c and 3.3 along c). The mean ε₁ first rises through zero at 0.66 eV, but with an ε₂ of 32 that is too damped to count as a plasmon. The lowest zero that is sharp, or has little loss, is the plasmon at 14.57 eV. By axis, the lowest plasmons are: none under 8 eV (a zero at 0.56 eV is too damped) across c and 1.44 eV along c.", "Up to 8 eV, the mean ε₂ of the transitions between bands has a local peak of 16 at 3.7 eV. It is already over 1 at 0.3 eV, the lowest energy that is looked at, so no onset is given. A clear window, in which it stays under 1 just above the plasmon, is looked for only where the plasmon lies under 5 eV.", "At 633 nm, depending on the polarisation, it reflects 38% across c and 32% along c, a contrast of 6 points.", "Between 0.5 and 5 eV, a small sphere of it in water absorbs with its most prominent peak at 1.36 eV, where its cross-section for each volume is 17 μm² per μm³ and ε is −2.4 + 4.0i for the polarisation that absorbs most. By 5 eV that cross-section has risen further, to 42. The sphere's plasmon needs ε₁ near −3.5 and a small ε₂.", "From 6.61 eV to 8 eV, the highest that is looked at, ε₁ is negative for one polarisation and positive for another, and that is the widest of several such stretches. But to count as hyperbolic it has to be larger in size than ε₂ in both, and no such range is 0.05 eV wide. Within that stretch it comes nearest at 6.91 eV, where ε is −1.7 + 6.8i across c and 1.3 + 5.2i along c."]}, "run_times": {"this_property": ["r²SCAN single point with independent-particle optics (12 atoms, 300 k-points, 199 bands, k·p interpolation between the k-points): 2.1 min on 4 vCPUs (AMD EPYC)."]}}